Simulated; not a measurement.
{"formula": "Sr3Ni2In3", "space_group": "C2/m", "property": "Bader charges", "method": {"name": "r²SCAN, with Bader's analysis of the density", "program": "our DFT code", "known_error": "In our tests on over 100 crystals, our DFT code's and VASP's mean charges of an element differed by 0.01 e in the median, and by about 0.3 e at most, in perchlorates, where our DFT code's match a calculation with all the electrons."}, "notes": ["Sites are numbered by element in the order of the structure's list, and are given only where an element's atoms differ by 0.05 e or more.", "A Bader charge is not an oxidation state: in a salt it's usually smaller, and in an alloy it also counts how the atoms share the space.", "Our own script averages the atoms' charges, and gives any maximum of the density on a bond between two like atoms of a non-metal or metalloid to those atoms.", "Electrons between the atoms, as in an electride, count as an atom's unless the density has a maximum there."], "values": {"mean_charges_e": {"Sr": 1.3, "Ni": -0.74, "In": -0.81}, "charges_of_unlike_sites_e": {"In1": -1.19, "In2": -0.62}, "mean_basin_volumes_Å3": {"Sr": 21.4, "Ni": 20.7, "In": 37.3}}, "structure": {"cell": {"a": 18.39, "b": 4.251, "c": 5.65, "beta": 100.19}, "sites": [["Sr", "2a", 0, 0, 0], ["Sr", "4i", 0.1602, 0, 0.5739], ["Ni", "4i", 0.2267, 0, 0.0775], ["In", "2d", 0, 0.5, 0.5], ["In", "4i", 0.3523, 0, 0.9292]], "relaxed_in": "r²SCAN", "starting_structure": "a calculated one from the Alexandria database"}, "ground_state": {"method": "r²SCAN", "program": "our DFT code", "energy_above_hull_meV_per_atom": 41, "magnetic_order": "none"}, "run_times": {"this_property": ["Our DFT code, r²SCAN single point with Bader charges (8 atoms, 480 k-points): 18 s on 16 vCPUs (AMD EPYC)."]}}